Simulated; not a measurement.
{"formula": "C8H6Cl2CuN2", "space_group": "C2/m", "property": "relaxed structure and formation energy", "method": {"name": "r²SCAN+rVV10", "program": "dft", "known_error": "On molecular and organic crystals with hydrogen in our tests, none with a Hubbard U, it put 14 formation energies 0.1 eV per atom below their measured enthalpies, and made volumes 5% too small, on average. Its competing phases and elements may have used any of our builds. Put on one zero, their energies agreed within 0.13 meV per atom in nine of ten, but about one magnetic run in fifty ended in another state."}, "notes": ["The hull is built from a list of measured and predicted phases of these elements, in the same method. Most of those were relaxed by a learned potential and then loosely by DFT, which in a few left the potential's cell as it was.", "In our tests the cohesive energies of 22 transition metals missed by 0.4 eV per atom on average, and a compound carries its elements' errors in proportion.", "The formation energy leaves out zero-point energy, which matters with so much hydrogen.", "An organic compound can lie far above the hull and still keep, since its bonds change only over high barriers.", "The groups are judged by their atoms' distances, and leave out bonds to metals.", "A label such as C1 counts that element's sites, in the structure's order.", "The formation energy is relative to fcc Cu, graphite, N₂ molecules, H₂ molecules and Cl₂ molecules.", "Our list of phases has no other structure of this formula, so none was compared.", "r²SCAN binds monovalent Cu in halides too weakly against divalent Cu and the metal, by 0.3 to 0.5 eV for each Cu atom in our tests against measurement. So it makes the real CuCl, CuBr and CuI unstable, and halides with less Cu too stable.", "Its gap is called direct or indirect in the zone of the magnetic cell, which is twice as large as the crystal's primitive cell and folds its bands.", "Without a U, the gap in r²SCAN+rVV10 of a compound with moments on an open d shell can be several times too narrow.", "r²SCAN+rVV10 can choose the wrong magnetic order, or give one to a crystal that really has none."], "values": {"formation_energy_eV_per_atom": -0.12, "energy_above_hull_meV_per_atom": 249, "cohesive_energy_eV_per_atom": 4.96, "band_gap_eV": 1.44, "gap_is_direct": false, "least_direct_gap_eV": 1.47, "density_g_per_cm3": 2.16, "volume_Å3_per_atom": 10.73, "magnetic_order": "antiferromagnetic", "kind_of_order_is_decided_in_this_method": true, "net_moment_μB_per_formula_unit": 0.0, "covalent_groups_of_non_metals_per_formula_unit": {"C8H6N2": 1}, "dimensions_of_bonding": 1, "is_polar": false, "nearest_neighbours_Å": {"C–H": 1.08, "C–N": 1.32, "Cu–N": 2.05, "Cu–Cl": 2.25}, "neighbours": {"Cu": "2 N at 2.05 Å and 3 Cl (1 at 2.25, 1 at 2.31 and 1 at 2.67 Å) [CuN₂Cl₃ square pyramid]", "C1": "1 N at 1.36 Å and 2 C at 1.40 and 1.43 Å", "C2 and C4": "1 H at 1.08 Å and 2 C at 1.37 to 1.40 Å (C–C–C 120 to 121°)", "C3": "1 H at 1.08 Å, 1 N at 1.32 Å and 1 C at 1.41 Å (N–C–C 122°)", "N": "2 C at 1.32 and 1.36 Å (118° apart) and 1 Cu at 2.05 Å", "H1, H2 and H3": "1 C at 1.08 Å", "Cl1": "2 Cu at 2.31 and 2.67 Å (90° apart)", "Cl2": "1 Cu at 2.25 Å"}, "shortest_distances_of_other_pairs_Å": {"Cu–C": 2.94, "Cu–Cu": 3.52}, "lowest_mixture_of_other_formulas": [{"formula": "NH4Cl", "space_group": "P-43m", "share_of_atoms": 0.474, "formation_energy_eV_per_atom": -0.706, "structure_is_from": "the Materials Project"}, {"formula": "C", "share_of_atoms": 0.421}, {"formula": "Cu3Cl4", "space_group": "I-42m", "share_of_atoms": 0.046, "formation_energy_eV_per_atom": -0.725, "structure_is_from": "OQMD"}, {"formula": "Cu", "share_of_atoms": 0.033}, {"formula": "N2", "space_group": "P4_2/mnm", "share_of_atoms": 0.026, "formation_energy_eV_per_atom": -0.047, "structure_is_from": "the Materials Project"}], "energy_above_that_mixture_meV_per_atom": 249}, "measured": ["Measured at 113 K: a = 13.123 Å, b = 6.948 Å, c = 9.706 Å and β = 107.47° (Inorganic Chemistry, 2012; COD 4329379). The relaxed volume is 3.4% smaller. In the measured cell, the relaxed fractional coordinates put every atom but H within 0.09 Å of its measured place, and every H within 0.20 Å. A measured place of H is often rough, above all where it was found with X-rays, which hardly see H and put it too near the atom that it is bonded to.", "Measured: volume 11.11 Å³/atom (113 K, diffraction)."], "structure": {"cell": {"a": 12.676, "b": 6.903, "c": 9.74, "beta": 106.98}, "sites": [["Cu", "4i", 0.0436, 0, 0.3444], ["C", "8j", 0.0241, 0.3961, 0.7785], ["C", "8j", 0.0896, 0.2974, 0.8993], ["C", "8j", 0.1097, 0.3981, 0.4388], ["C", "8j", 0.151, 0.3982, 0.0167], ["N", "8j", 0.0423, 0.2969, 0.3351], ["H", "8j", 0.0878, 0.1408, 0.9001], ["H", "8j", 0.1643, 0.3211, 0.5285], ["H", "8j", 0.1981, 0.3203, 0.1113], ["Cl", "4i", 0.1314, 0, 0.6287], ["Cl", "4i", 0.1843, 0, 0.2479]], "relaxed_in": "r²SCAN+rVV10", "before_relaxation": {"source": "a measured one from the Crystallography Open Database", "space_group": "C2/m", "cell": {"a": 13.123, "b": 6.948, "c": 9.706, "beta": 107.47}, "sites": [["Cu", "4i", 0.0426, 0, 0.3433], ["C", "8j", 0.0257, 0.3974, 0.7819], ["C", "8j", 0.0911, 0.2985, 0.9033], ["C", "8j", 0.1066, 0.3983, 0.4363], ["C", "8j", 0.1523, 0.3987, 0.0205], ["N", "8j", 0.0403, 0.2972, 0.3324], ["H", "8j", 0.0927, 0.1647, 0.9037], ["H", "8j", 0.1549, 0.3336, 0.5121], ["H", "8j", 0.1943, 0.3323, 0.1007], ["Cl", "4i", 0.126, 0, 0.6293], ["Cl", "4i", 0.1819, 0, 0.2555]]}}, "notes_on_the_results": {"notes": ["DFT reaches this structure both by itself and after a learned potential has taken the relaxation's first steps. No distortion of lower symmetry was looked for, except any that an order of spins or orbitals brings, so the crystal may be unstable against one.", "Through its 2 N and 3 Cl, Cu shares an edge with 1 Cu. That count leaves out C.", "The strongest bonds, judged by their lengths, form chains, and the shortest contact between those is H–H at 2.59 Å. Between atoms other than H it is C–C at 3.33 Å."]}, "run_times": {"relaxation_and_ground_state": ["The learned potential PET-MAD, first guess at the structure, which DFT may not use (38 atoms): 19 s on 4 vCPUs (AMD EPYC).", "r²SCAN+rVV10 single point, 17 runs (spin-polarised): from 6 s (38 atoms, 16 k-points, light settings) to 19 s (76 atoms, 12 k-points, light settings) on 16 vCPUs (AMD EPYC), summing to 3.2 min.", "r²SCAN+rVV10 single point (38 atoms, 18 k-points, light settings): 13 s on 4 vCPUs (AMD EPYC).", "r²SCAN+rVV10 relaxation, 5 runs (spin-polarised): from 22 s (38 atoms, 98 k-points, 2 steps) to 2.6 min (76 atoms, 60 k-points, 3 steps) on 16 vCPUs, summing to 4.6 min.", "r²SCAN+rVV10 single point with band energies, 3 runs (76 atoms, 60 k-points, spin-polarised): from 79 s (bands at 15 k-points) to 3.2 min (bands at 66 k-points) on 16 vCPUs, summing to 6.2 min.", "Together these used 3.8 vCPU-hours."]}}